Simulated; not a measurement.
{"formula": "YInTeO6", "space_group": "P312", "property": "infrared spectrum", "method": {"name": "r²SCAN, from the harmonic vibrations at Γ and the Born charges", "program": "dft", "known_error": "In our tests of r²SCAN on 200 measured infrared and Raman lines of 41 crystals, half of the frequencies were within 1.6% and nine in ten within 7%, soft ones worst, but no intensity was compared with a measurement."}, "notes": ["By symmetry, the optical modes are 3A1, seen in Raman spectra alone; 5A2, seen in infrared spectra alone; and 8E, seen in both Raman and infrared spectra.", "Only a few kinds of bond are examined in naming a mode's motion, so it may also stretch others.", "The lines are at their harmonic, transverse frequencies. Stability away from Γ wasn't calculated. Intensities are areas, averaged over directions and for a mole of the formula as it's written. A relative one has the largest as 100, and is null where symmetry forbids the line. Brackets give the direction of the field that is absorbed. Only the main shares of the kinetic energy are given.", "The values leave out spin–orbit coupling.", "The remaining notes are on the crystal's structure and ground state.", "The gap in r²SCAN is typically 20 to 30% too narrow, by our tests."], "structure": {"cell": {"a": 5.337, "c": 4.815}, "sites": [["Y", "1a", 0, 0, 0], ["In", "1d", "1/3", "2/3", 0.5], ["Te", "1f", "2/3", "1/3", 0.5], ["O", "6l", 0.3691, 0.0316, 0.7257]], "relaxed_in": "r²SCAN", "starting_structure": "a calculated one from the Alexandria database"}, "values": {"infrared_active_lines": 13, "strongest_line_cm-1": 498, "its_intensity_km_per_mol": 1823, "total_intensity_km_per_mol": 6671, "highest_polar_longitudinal_frequency_cm-1": 724, "lines": [{"frequency_cm-1": 101, "symmetry": "A2 (∥ c)", "relative_intensity": 1, "raman_active": false, "kinetic_energy": "In 54%, Te 30%, O 16%"}, {"frequency_cm-1": 165, "symmetry": "A2 (∥ c)", "relative_intensity": 16, "raman_active": false, "kinetic_energy": "Y 62%, O 27%"}, {"frequency_cm-1": 178, "symmetry": "E (⊥ c)", "relative_intensity": 19, "raman_active": true, "kinetic_energy": "Y 78%"}, {"frequency_cm-1": 216, "symmetry": "E (⊥ c)", "relative_intensity": 12, "raman_active": true, "kinetic_energy": "O 66%, In 26%"}, {"frequency_cm-1": 285, "symmetry": "E (⊥ c)", "relative_intensity": 25, "raman_active": true, "kinetic_energy": "O 58%, In 29%"}, {"frequency_cm-1": 292, "symmetry": "A2 (∥ c)", "relative_intensity": 3, "raman_active": false, "kinetic_energy": "O 65%, Te 19%, Y 16%"}, {"frequency_cm-1": 332, "symmetry": "E (⊥ c)", "relative_intensity": 28, "raman_active": true, "kinetic_energy": "O 69%, Te 28%"}, {"frequency_cm-1": 378, "symmetry": "A1", "relative_intensity": null, "raman_active": true, "kinetic_energy": "O 100%"}, {"frequency_cm-1": 434, "symmetry": "E (⊥ c)", "relative_intensity": 32, "raman_active": true, "kinetic_energy": "O 95%"}, {"frequency_cm-1": 450, "symmetry": "A2 (∥ c)", "relative_intensity": 46, "raman_active": false, "kinetic_energy": "O 80%"}, {"frequency_cm-1": 498, "symmetry": "E (⊥ c)", "relative_intensity": 100, "raman_active": true, "kinetic_energy": "O 89%"}, {"frequency_cm-1": 565, "symmetry": "E (⊥ c)", "relative_intensity": 6, "raman_active": true, "kinetic_energy": "O 100%", "motion": "stretches Te–O"}, {"frequency_cm-1": 570, "symmetry": "A1", "relative_intensity": null, "raman_active": true, "kinetic_energy": "O 100%"}, {"frequency_cm-1": 592, "symmetry": "A2 (∥ c)", "relative_intensity": 41, "raman_active": false, "kinetic_energy": "O 88%", "motion": "stretches Te–O"}, {"frequency_cm-1": 639, "symmetry": "E (⊥ c)", "relative_intensity": 36, "raman_active": true, "kinetic_energy": "O 95%", "motion": "stretches Te–O"}, {"frequency_cm-1": 708, "symmetry": "A1", "relative_intensity": null, "raman_active": true, "kinetic_energy": "O 100%", "motion": "stretches Te–O"}]}, "ground_state": {"method": "r²SCAN", "program": "dft", "energy_above_hull_meV_per_atom": 41, "magnetic_order": "none"}, "notes_on_the_results": {"notes": ["The Born charges, as means over directions and each element's atoms, are 4.21 for Y, 3.19 for In, 5.06 for Te and −2.08 for O. A line's dipole needn't follow from the mean Born charges, since their principal values run from 2.31 to 3.63 for In and from −2.90 to −1.25 for O."]}, "run_times": {"this_property": ["r²SCAN DFPT Γ-point phonons, permittivity and Born charges with their ground state (9 atoms, 96 k-points, further k-points of its own for the field's response): 24 s on 16 vCPUs (Intel Xeon)."]}}